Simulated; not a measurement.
{"property": "capture of carriers at a defect's level", "host": "crystalline InGaZnO₄, with Ga and Zn ordered in rows", "formula": "InGaZnO4", "space_group": "P2/m", "defect": "Li on a site of Zn next to a vacancy of In", "symbol": "Li_Zn–v_In", "level": "(-1/-2)", "lies_on": "site 2 of In's 2 kinds (6 O at a mean 2.19 Å in the crystal)", "method": "Every value is calculated by DFT, and not measured, in our plane-wave PAW DFT code. Each is under its method's name: the screened hybrid HSE06; DD-r²SCAN, which is r²SCAN with a share of 1/ε∞ = 0.247 of unscreened exact exchange; the middle-range hybrid HISS; or plain r²SCAN, whose gap is too narrow. The cell has 168 sites, on r²SCAN's lattice, with one mean-value k-point and smooth cutoffs centred on 510 eV (HSE06 and HISS) and 540 eV (DD-r²SCAN and r²SCAN). Each charge's start came from a search of many sites, shapes and spins in r²SCAN and HSE06, on an earlier build. HSE06 relaxed those starts. To find two states that a downhill path joins, one charge's structure is then given the other charge and relaxed. Each method relaxed both states at those spins, and followed each along the line through the minima, with closed shells kept unpolarised. Lower electronic states were searched for at both minima's structures, and not at the other points. The points take a looser SCF tolerance than the default, which moved a test's energy by under 0.2 meV. Where the carrier leaves its orbital on the defect, the difference of the two curves is extended as a straight line. Levels have Kumagai and Oba's correction (Phys. Rev. B 89, 195205), and count from that method's own band edges. The ions beyond the cell are added, as a second vibration that a point charge displaces, to the relaxation energies, Huang–Rhys factors, light, barriers and cross-sections. Cross-sections follow Alkauskas, Yan and Van de Walle (Phys. Rev. B 90, 075202), on each method's anharmonic curves. All take HSE06's electron–phonon coupling with the bands within 26 meV of the edge, uncorrected for the cell's charge, and a point charge's Sommerfeld factor at HSE06's harmonic mean mass. That analysis is by our own code. There is no spin–orbit coupling, dispersion term, vibrational entropy or narrowing of the gap by vibrations.", "lab_check": {"result": "This kind missed most of the marks that were set before it was compared with measurements. Only its levels passed. The figures are HSE06's, mostly for Si, Ge and GaN, and no gate oxide or silicon nitride was checked.", "levels": "Passed in HSE06 and DD-r²SCAN, and missed in the other two. 55 of 57 were found, and missed by 0.13 eV on average (10% of the gap), and by up to 0.67. DD-r²SCAN's missed by 0.13, HISS's by 0.18 and r²SCAN's by 0.28. Differences within a host missed by 0.14 eV, which is 90% of their mean size, though those over 0.2 eV had the right sign in 93% of pairs. The only three in oxides (Ga₂O₃ and ZnO) were all about 0.4 eV too shallow (34 to 71% of their depth). HSE06's gaps of GaN and AlN are 8% too narrow, and the other hybrids' 5 to 16% too wide. Oxides' gaps may be further off.", "relaxation_energies": "Missed. 20 were too large by 0.17 eV on average (53% of the measured mean), as an offset and not a factor, and the other hybrids' were larger still. In GaN about 0.07 eV of that comes from how the measured ones are defined. Changes within a host were good to 28%, and those over 0.1 eV had the right sign in 96% of pairs. Ten phonon energies were 37% too low, largely as they leave out the ions beyond the cell.", "light": "Missed. All 16 energies were too low, by 0.45 eV on average (17%; DD-r²SCAN's missed by 12% and HISS's by 11%) and by up to 1.3 in ZnO, though changes over 0.2 eV within a host all had the right sign. Ten widths in GaN were within 11% on average, but their order was unreliable.", "cross_sections": "Missed badly. 30 of 44 got a value. The 16 that release under three times their relaxation energy were off by a median factor of 10, and by up to 10⁵. The other 14 were off by a median factor of about 6,000, and by up to 10¹⁰ or more, nearly all too low, as were all 7 at attractive centres.", "barriers": "Missed. The cross-sections' own had a value for only 11, which missed by 0.02 eV on average, or as much as their size. Of the 16 classical barriers on the curves, 8 were under 0.1 eV, and the rest were 0.12 to 2.3 eV. So a high barrier or a small cross-section here doesn't show that the real capture is slow."}, "known_error": "A random sample, of 69 levels of 25 defects, was repeated in HSE06 in a cell about twice as large, at one k-point. In gaps over 2 eV the levels moved by 0.3% of the gap on average, the relaxation energies by 1.5% of their mean and the barriers by 5% of theirs. In narrower gaps those were 1.3%, 7% and 27%, the last mostly in a few cases. Cross-sections typically moved under twofold, but at worst by over 10⁵ (in Ge). By the later, fuller set of those repeats, about one in nine distances between the minima, and one in seven Huang–Rhys factors, moved by 10% or more. Searching 26 crossings in all coordinates changed their barriers by about 20% of their mean, and lowered 5 by over 0.1 eV. In a small cell, VASP's HSE06 repeated 172 sums of the two relaxation energies to 0.3% of their mean in the wider gaps, and to 0.5% in the narrower. In one more it ended in another electronic state, and was 55% higher. A barrier that rests on an extended curve is rough. Searching 61 defects again, with three times the random moves, found a lower state at 7 of their 183 stable charges (4%).", "definitions": "Q is the mass-weighted distance along the straight line from the higher charge's minimum (x = 0) to the lower's (x = 1). A charge's relaxation energy is its energy at the other's structure above its own minimum. Its phonon energy is from the cell's curvature along Q about that minimum, and its Huang–Rhys factor counts the phonons in its relaxation. A barrier on the curves is the least classical energy at which the two states meet, with the carrier at its band's edge. Tunnelling or a crossing off the line can make a real activation energy far lower, and a repulsive centre's field adds to it. Marcus's is (released − λ)²/4λ, for the mean relaxation energy λ, where the two are within twofold. A capture is inverted if it releases more than the final charge's relaxation energy. Light's energies are vertical ones, between the level and that band's edge. They're given where they lie in the gap and both charges keep the carrier on the defect, and don't show that it glows. A width is at half height, for a Gaussian. It takes one vibration along the line for all those in the cell, and so is narrower than they would give wherever soft and stiff ones both take part. A cross-section is for direct capture by many phonons alone, into one final structure, and is the coefficient over √(3kT/m), with the density-of-states mass. It leaves out capture through excited or hydrogen-like states, other vibrations, Auger capture and light, so a real one can be far larger. The carrier is taken to be in its band, though many oxides trap holes by themselves. A host's atom between the sites, with an empty site beside it, has sometimes just swung aside by about 1 Å, with its bonds whole. A small v is a vacancy.", "notes_with_values_in_HSE06_unless_they_name_another_method": ["Some of these results are doubtful; see the notes after them."], "band_gap_eV": {"HSE06": 3.02, "DD-r²SCAN": 4.08, "HISS": 4.04, "r²SCAN": 1.79}, "level_above_valence_band_eV": {"HSE06": 0.88, "DD-r²SCAN": 1.53, "HISS": 1.41, "r²SCAN": 0.33}, "distance_between_the_minima_u½Å": {"HSE06": 3.05, "DD-r²SCAN": 3.29, "HISS": 3.37, "r²SCAN": 0.78}, "longest_move_of_an_atom_Å": {"HSE06": 0.18, "DD-r²SCAN": 0.2, "HISS": 0.2, "r²SCAN": 0.05}, "part_of_each_relaxation_energy_from_ions_beyond_the_cell_eV": 0.26, "states": [{"charge": -1, "net_spin_μB": 1, "structure_in_HSE06": "One Li lies on a 5-fold site of Zn, with 5 O at 1.93 to 2.13 Å. A 6-fold site of In is empty, 3.77 Å from the Li.", "relaxation_is_a_rough_one_from_an_extended_curve_in": "HSE06 and r²SCAN", "relaxation_energy_eV": {"HSE06": 0.78, "DD-r²SCAN": 1.0, "HISS": 1.18, "r²SCAN": 0.3}, "phonon_energy_meV": {"HSE06": 26, "DD-r²SCAN": 28, "HISS": 29, "r²SCAN": 24}, "Huang_Rhys_factor": {"HSE06": 24.0, "DD-r²SCAN": 30.0, "HISS": 35.0, "r²SCAN": 5.3}}, {"charge": -2, "net_spin_μB": 2, "structure_in_HSE06": "One Li lies on a 5-fold site of Zn, with 5 O at 1.98 to 2.22 Å. A 6-fold site of In is empty, 3.71 Å from the Li.", "relaxation_energy_eV": {"HSE06": 1.24, "DD-r²SCAN": 1.42, "HISS": 1.52, "r²SCAN": 0.32}, "phonon_energy_meV": {"HSE06": 31, "DD-r²SCAN": 31, "HISS": 32, "r²SCAN": 28}, "Huang_Rhys_factor": {"HSE06": 35.0, "DD-r²SCAN": 41.0, "HISS": 43.0, "r²SCAN": 5.7}}], "electron_capture": {"reaction": "Li_Zn–v_In(-1) + e⁻ → Li_Zn–v_In(-2)", "centre": "repulsive", "energy_released_eV": {"HSE06": 2.14, "DD-r²SCAN": 2.55, "HISS": 2.63, "r²SCAN": 1.46}, "barrier_rests_on_an_extended_curve_in": "HSE06, DD-r²SCAN, HISS and r²SCAN", "barrier_on_the_curves_eV": {"HSE06": 0.16, "DD-r²SCAN": 0.24, "HISS": 0.21, "r²SCAN": 0.96}, "Marcus's_barrier_eV": {"HSE06": 0.32, "DD-r²SCAN": 0.37, "HISS": 0.31, "r²SCAN": 1.07}, "emitted_light_eV": {"HSE06": 0.91, "DD-r²SCAN": 1.13, "HISS": 1.11, "r²SCAN": 1.14}, "its_width_at_0_K_eV": {"HSE06": 0.51, "DD-r²SCAN": 0.54, "HISS": 0.55, "r²SCAN": 0.33}, "absorbed_light_that_frees_the_carrier_eV": {"DD-r²SCAN": 3.55, "HISS": 3.81}, "direct_multiphonon_cross_section_at_300_K_cm²": {"HSE06": 8.3e-20, "DD-r²SCAN": 1.1e-20, "HISS": 2e-20, "r²SCAN": 1.6e-24}, "its_range_among_the_hybrids_in_decades": 0.9, "in_HSE06": {"coupling_eV_per_u½Å": 0.014, "coupling_taken_at": "Li_Zn–v_In(-1)", "Sommerfeld_factor_at_300_K": 0.041, "coefficient_at_300_K_cm³_per_s": 1.9e-12, "cross_section_cm²": {"150 K": 5.9e-21, "450 K": 3.7e-19}, "its_activation_energy_near_300_K_eV": 0.1}}, "hole_capture": {"reaction": "Li_Zn–v_In(-2) + h⁺ → Li_Zn–v_In(-1)", "centre": "attractive", "energy_released_eV": {"HSE06": 0.88, "DD-r²SCAN": 1.53, "HISS": 1.41, "r²SCAN": 0.33}, "barrier_rests_on_an_extended_curve_in": "HSE06, DD-r²SCAN, HISS and r²SCAN", "barrier_on_the_curves_eV": {"HSE06": 0.0, "DD-r²SCAN": "0.0 to 0.2, by where the extension begins", "HISS": 0.01, "r²SCAN": 0.0}, "Marcus's_barrier_eV": {"HSE06": 0.0, "DD-r²SCAN": 0.02, "HISS": 0.0, "r²SCAN": 0.0}, "emitted_light_eV": {"DD-r²SCAN": 0.53, "HISS": 0.24}, "absorbed_light_that_frees_the_carrier_eV": {"HSE06": 2.11, "DD-r²SCAN": 2.95, "HISS": 2.93, "r²SCAN": 0.65}, "doubts_on_the_cross_section": "A value over 2.1e-14 cm² passes what s-wave scattering allows at 300 K, so it only shows that the capture is very fast.", "direct_multiphonon_cross_section_at_300_K_cm²": {"HSE06": 2e-12, "HISS": 1.8e-12, "r²SCAN": 2.2e-13}, "its_range_among_the_hybrids_in_decades": 0.0, "in_HSE06": {"coupling_eV_per_u½Å": 0.037, "coupling_taken_at": "Li_Zn–v_In(-1)", "Sommerfeld_factor_at_300_K": 35.0, "coefficient_at_300_K_cm³_per_s": 1.6e-05, "cross_section_cm²": {"150 K": 4.2e-12, "450 K": 1.2e-12}, "its_activation_energy_near_300_K_eV": -0.03}}, "agreement_between_methods": {"the_level_lies": {"in the gap's lower half": "HSE06, DD-r²SCAN, HISS and r²SCAN"}, "the_lower_barrier_on_the_curves_is": {"the hole's": "HSE06, HISS and r²SCAN"}, "the_electron's_capture_is": {"inverted": "HSE06, DD-r²SCAN, HISS and r²SCAN"}, "the_hole's_capture_is": {"inverted": "HSE06, DD-r²SCAN, HISS and r²SCAN"}, "range_of_λ_among_the_hybrids_as_percent_of_its_mean": 28}, "atoms_in_HSE06": {"orbital_that_takes_the_carrier": "By Löwdin's projections at x = 0.5 and one k-point, which can make like atoms differ, it has 60% on O4 (mostly p), 6% on O8 (mostly p), 6% on O10 (mostly p) and 5% on O12 (mostly p), and 3% on the half of the atoms that is furthest from the defect.", "bonds_and_near_distances_that_change_most_Å_from_-1_to_-2": ["Zn1–O4 2.562 → 2.221", "Ga2–O12 2.111 → 2.250", "O4–Li1 2.131 → 1.993", "Ga1–O11 2.107 → 2.240", "Ga2–O4 1.977 → 1.868", "Ga1–O4 1.977 → 1.868", "O3–O10 3.641 → 3.681", "O3–O6 4.790 → 4.819", "O10–O8 3.583 → 3.611"], "shortest_distances_between_a_vacancy's_neighbours_Å": ["O–O 3.11 → 3.11 (2.86 in the perfect crystal)", "O–O 3.11 → 3.11 (2.86 in the perfect crystal)", "O–O 3.16 → 3.17 (2.86 in the perfect crystal)", "O–O 3.16 → 3.17 (2.86 in the perfect crystal)", "O–O 3.20 → 3.20 (2.95 in the perfect crystal)", "O–O 3.20 → 3.20 (2.95 in the perfect crystal)"], "columns": "atom | place at x = 0, in Å from the defect's middle | move to x = 1, in Å | moments at x = 0 and 1, in μB | Bader charges likewise", "nearest_atoms": ["Li1 | 0.86 0.50 1.61 | -0.08 -0.05 -0.01 | 0.01 0.01 | 0.90 0.90", "O1 | 2.52 -0.45 1.84 | 0.00 0.00 0.01 | 0.01 0.01 | -1.37 -1.36", "O2 | 0.88 2.42 1.84 | -0.01 -0.01 0.01 | 0.01 0.01 | -1.37 -1.36", "O3 | 0.96 0.55 -0.39 | 0.02 0.00 0.00 | 0.90 0.90 | -0.74 -0.74", "O4 | -0.99 -0.57 1.55 | 0.04 0.02 0.18 | -0.78 0.01 | -0.84 -1.36", "O5 | 0.84 0.49 3.74 | 0.04 0.02 0.07 | -0.01 0.00 | -1.36 -1.36", "O6 | -2.66 -1.53 -2.74 | -0.01 -0.01 -0.01 | 0.88 0.87 | -0.73 -0.74", "O7 | -0.82 1.60 -2.77 | 0.00 0.00 0.00 | 0.01 0.01 | -1.31 -1.32", "O8 | -0.89 -2.58 -0.41 | 0.00 -0.02 -0.02 | -0.03 0.01 | -1.29 -1.31", "O9 | 0.98 -1.52 -2.77 | 0.01 -0.01 -0.01 | 0.01 0.01 | -1.31 -1.32", "O10 | -2.68 0.52 -0.40 | -0.02 0.00 -0.01 | -0.03 0.01 | -1.29 -1.32", "Zn1 | -0.82 -0.47 4.10 | -0.02 -0.01 -0.16 | -0.01 0.00 | 1.34 1.36", "Ga1 | -2.64 0.51 1.45 | 0.12 -0.08 -0.01 | 0.00 0.00 | 1.99 1.98", "Ga2 | -0.88 -2.54 1.44 | 0.00 0.15 -0.02 | 0.00 0.00 | 1.99 1.98", "O11 | -2.50 0.41 3.55 | -0.06 0.04 0.13 | -0.04 0.00 | -1.32 -1.34", "O12 | -0.90 -2.37 3.55 | 0.01 -0.08 0.13 | -0.04 0.00 | -1.32 -1.34", "O13 | -0.81 -0.48 6.03 | 0.00 0.00 -0.06 | 0.00 0.00 | -1.31 -1.31"]}, "curves_in_HSE06": {"columns": "x | Q in u½Å | the cell's energy in eV above its own minimum, of Li_Zn–v_In(-1) | of Li_Zn–v_In(-2). Brackets mark a point that the curve leaves out, as one charge's electrons are changing their state there or before it, and a dash one that wasn't obtained.", "points": ["-1.73 | -5.28 | 2.596 | (4.025)", "-1.28 | -3.90 | 1.402 | (2.817)", "-0.85 | -2.61 | 0.611 | (2.007)", "-0.45 | -1.39 | 0.167 | (1.543)", "0.00 | 0.00 | 0.000 | 0.976", "0.25 | 0.76 | 0.044 | 0.564", "0.50 | 1.52 | 0.160 | 0.257", "0.75 | 2.29 | 0.310 | 0.066", "1.00 | 3.05 | (0.431) | 0.000", "1.37 | 4.17 | (0.628) | 0.151", "1.73 | 5.26 | – | 0.619", "2.07 | 6.32 | – | 1.428", "2.41 | 7.35 | – | 2.644"]}, "repeats": {"HSE06_in_84_sites_at_one_k_point": {"note": "A relaxation energy is a rough one, from an extended curve.", "level_above_valence_band_eV": 0.91, "distance_u½Å": 2.93, "relaxation_energies_eV": [0.96, 1.22], "barriers_eV": {"hole": 0.0}}, "HSE06_in_336_sites_at_one_k_point": {"note": "A relaxation energy is a rough one, from an extended curve.", "level_above_valence_band_eV": 0.88, "distance_u½Å": 3.13, "relaxation_energies_eV": [0.78, 1.25], "barriers_eV": {"hole": 0.0}, "cross_sections_at_300_K_cm²": {"electron": 1e-19, "hole": 2.1e-12}}}, "host_crystal": {"primitive_cell_Å": ["6.6346 0.0248 0.0275", "-1.6479 2.8543 0.0000", "1.6985 0.9806 8.6074"], "supercell_matrix": [[-2, -3, 1], [0, 3, -1], [-1, -3, -1]], "nearest_image_Å": 13.2, "means_over_directions_in_r²SCAN": {"optical_permittivity": 4.05, "static_permittivity": 11.9, "mean_longitudinal_optical_phonon_meV": 70}, "masses_of_one_band_and_valley_in_HSE06": {"electron": {"density_of_states": 0.25, "harmonic_mean": 0.25}, "hole": {"density_of_states": 2.1, "harmonic_mean": 1.7}}}, "notes_on_the_results": {"notes_with_values_in_HSE06_unless_they_name_another_method": ["This Li_Zn–v_In(-1) lies 1.15 eV above the lowest that was found at that charge, and so is metastable. The level between the two charges' lowest states is at 2.02 eV from the valence band's edge.", "Li_Zn–v_In(-1) has opposed moments, and may be a broken-symmetry stand-in for its true spin state.", "Li_Zn–v_In(-2) is never the lowest charge (a negative U), by at least 0.28 eV: -1 and -3 are equal at 1.74 eV from the valence band's edge.", "In HSE06, DD-r²SCAN and HISS Li_Zn–v_In(-2) changes its electronic state on the way to the conduction band, probably as its remaining hole hops to the carrier's atom. Its curve is extended from before that change.", "In DD-r²SCAN the range of the hole's barrier includes an extension from a point at which two orbitals seem to mix, which tends to be too high.", "In DD-r²SCAN and HISS the carrier changes its orbital on the defect between the minima. The curves keep to one orbital, so barriers beyond that change are less sure."]}, "run_times": ["HSE06 relaxation and search for lower electronic states in our DFT code, 4 runs (167 atoms): 33 to 51 s each on one H200.", "HSE06 in our DFT code: both charges' relaxations, the points of both curves, and the searches for lower electronic states, 3 runs (83 to 335 atoms): 138 to 1,154 s each on one H200.", "HSE06 relaxation of the perfect supercell, and band edges in the primitive cell, in our DFT code, 3 runs (84 to 336 atoms): 17 to 28 s each on one H200.", "HSE06 electron–phonon couplings with the band edges in our DFT code, 2 runs (167 to 335 atoms): 216 to 962 s each on one H200.", "DD-r²SCAN in our DFT code: both charges' relaxations, the points of both curves, and the searches for lower electronic states (167 atoms): 485 s on one H200.", "DD-r²SCAN relaxation of the perfect supercell, and band edges in the primitive cell, in our DFT code (168 atoms): 27 s on one H200.", "HISS in our DFT code: both charges' relaxations, the points of both curves, and the searches for lower electronic states (167 atoms): 484 s on one H200.", "HISS relaxation of the perfect supercell, and band edges in the primitive cell, in our DFT code (168 atoms): 41 s on one H200.", "r²SCAN in our DFT code: both charges' relaxations, the points of both curves, and the searches for lower electronic states (167 atoms): 1,486 s on 32 vCPUs (AMD EPYC).", "r²SCAN relaxation of the perfect supercell, and band edges in the primitive cell, in our DFT code (168 atoms): 18 s on 32 vCPUs (AMD EPYC).", "HSE06 search for the two states' crossing in all coordinates, in our DFT code, 2 runs (167 atoms): 816 to 2,208 s each on one H200."]}